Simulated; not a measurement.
{"material": "amorphous Nb₀.₆Ta₀.₄O₁.₈₂N₀.₄₅ on InAs", "family": "amorphous insulators on silicon, germanium and other cubic channels", "design": {"channel": "InAs", "host": "Nb", "guest": "Ta", "share": 0.4, "nitrogen": 0.2}, "what": "one periodic stack of amorphous Nb₀.₆Ta₀.₄O₁.₈₂N₀.₄₅ and InAs(001), with two interfaces", "formula": "In48Nb27Ta18As40N23O90", "method": "A stack is periodic, with two abrupt interfaces on InAs(001), and has no native oxide, interlayer, hydrogen or fixed charge. Both of the channel's faces end in In. The insulator has just enough extra anions to take the electrons of the faces' cut bonds. The insulator was melted and quenched between the faces by the learned potential PET-MAD, with every mass set to 25 u, under restraints that keep the channel whole, its back bonds free of anions, the anions apart and the film unpolarised. Then r²SCAN relaxed it for up to about eight steps at one k-point, with the channel's inner planes held, and lined up the two sides by the potentials at their atoms. The insulator's edges are medians over 6 cells of the glass alone, which PET-MAD quenched and r²SCAN relaxed. They are from PBE0 with 1/ε∞ of exact exchange, in one snapshot of PET-MAD's zero-point and 300 K vibrations. The channel's edges are HSE06's at r²SCAN's lattice, with the valence edge raised as spin–orbit coupling raises r²SCAN's. The code is our DFT code, but for the channel's lattice and spin–orbit shift and the glass's ε∞, which are VASP's.", "check_against_measurements": {"summary": "This method failed its check, against internal photoemission from one group on 12 channels and photoemission from seven groups on silicon. Between channels, a change in the insulator's conduction edge over the channel's valence edge was 0.68 eV off (root mean square), where 0.5 was allowed and predicting no change gives 0.70. A change of insulator was 0.69 eV off for electrons, against 0.64, and 0.87 for holes, against 0.92. Without silica, both were about twice as far off as predicting no change. Against internal photoemission, the conduction edges of insulators other than silica lay 0.5 eV too low on silicon, on average, and 0.5 eV too high on germanium. Barriers for holes were 0.7 eV too high on average, and Al₂O₃'s and HfO₂'s on silicon 0.9 to 2.3 eV too high. Nine of the alloy channels weren't compared, SiGe among them. The channel's gap, which the barrier for electrons subtracts, is unchecked, as are the density, the permittivity and the bonds.", "properties": {}}, "caveats": ["The potential feels no long-range field, and it sets where the ions near the interface end up, and so the interface's dipole. Melting eight pairs again in r²SCAN moved their mean barriers by up to 0.7 eV, and the standard errors leave that out.", "A stack has a gap if r²SCAN gives it over 0.3 eV at its one k-point. The others are averaged in, and the mean is unsound if they are the majority.", "By our own rule, a cell is partly crystallised if its cations' strongest Bragg peak is over half a perfect crystal's. Glassy ones have 0.15 to 0.4 of it, and some lie between.", "The hybrid's gaps of these glasses can miss those of real films by about 2 eV either way. Silica's is 9.9 eV against a measured 8.9 (Afanas'ev and Stesmans, 2000)."], "this_stack": {"electron_barrier_ev": 1.729, "hole_barrier_ev": 2.102, "r2scan_gap_at_one_k_point_ev": 1.175}, "mean_of_all_stacks": {"electron_barrier_ev": 1.779, "hole_barrier_ev": 2.054, "percent_with_a_gap": 90.0}, "partly_crystallised": false, "strongest_bragg_peak_of_the_cations": 0.162, "mean_atom_of_the_channel_faces": {"bonds_to_insulator_anions": 2.5, "bonds_to_insulator_cations": 0.188, "bonds_along_the_face": 0.0, "share_with_under_four_bonds": 0.0}, "largest_force_left_ev_angstrom": 0.161, "quench_ps": 14.1, "structure_from_learned_potential": {"lattice_angstrom": [[12.219, 0.0, 0.0], [0.0, 12.219, 0.0], [0.0, 0.0, 33.766]], "sites_fractional": [["In", 0.0248, 0.0363, 0.4603], ["In", 0.2605, 0.241, 0.4442], ["In", 0.987, 0.4934, 0.452], ["In", 0.2306, 0.7449, 0.4444], ["In", 0.4648, 0.9691, 0.4587], ["In", 0.773, 0.2874, 0.4587], ["In", 0.4733, 0.4703, 0.4485], ["In", 0.7446, 0.7221, 0.4454], ["As", 0.1198, 0.3686, 0.4083], ["As", 0.3846, 0.1099, 0.4035], ["As", 0.1211, 0.892, 0.4065], ["As", 0.3749, 0.6226, 0.4063], ["As", 0.6261, 0.3697, 0.4078], ["As", 0.8782, 0.1357, 0.4144], ["As", 0.6185, 0.8715, 0.412], ["As", 0.8816, 0.6181, 0.4016], ["In", 0.9971, 0.2465, 0.362], ["In", 0.2504, 0.9986, 0.3594], ["In", 0.0052, 0.7559, 0.3614], ["In", 0.2452, 0.4971, 0.3624], ["In", 0.503, 0.2477, 0.3612], ["In", 0.7506, 0.0028, 0.3657], ["In", 0.5015, 0.7495, 0.3619], ["In", 0.7451, 0.4963, 0.3609], ["As", 0.125, 0.125, 0.3166], ["As", 0.375, 0.375, 0.3166], ["As", 0.125, 0.625, 0.3166], ["As", 0.375, 0.875, 0.3166], ["As", 0.625, 0.125, 0.3166], ["As", 0.875, 0.375, 0.3166], ["As", 0.625, 0.625, 0.3166], ["As", 0.875, 0.875, 0.3166], ["In", 0.0, 0.0, 0.2714], ["In", 0.25, 0.25, 0.2714], ["In", 0.0, 0.5, 0.2714], ["In", 0.25, 0.75, 0.2714], ["In", 0.5, 0.0, 0.2714], ["In", 0.75, 0.25, 0.2714], ["In", 0.5, 0.5, 0.2714], ["In", 0.75, 0.75, 0.2714], ["As", 0.125, 0.375, 0.2262], ["As", 0.375, 0.125, 0.2262], ["As", 0.125, 0.875, 0.2262], ["As", 0.375, 0.625, 0.2262], ["As", 0.625, 0.375, 0.2262], ["As", 0.875, 0.125, 0.2262], ["As", 0.625, 0.875, 0.2262], ["As", 0.875, 0.625, 0.2262], ["In", 0.0, 0.25, 0.1809], ["In", 0.25, 0.0, 0.1809], ["In", 0.0, 0.75, 0.1809], ["In", 0.25, 0.5, 0.1809], ["In", 0.5, 0.25, 0.1809], ["In", 0.75, 0.0, 0.1809], ["In", 0.5, 0.75, 0.1809], ["In", 0.75, 0.5, 0.1809], ["As", 0.125, 0.125, 0.1357], ["As", 0.375, 0.375, 0.1357], ["As", 0.125, 0.625, 0.1357], ["As", 0.375, 0.875, 0.1357], ["As", 0.625, 0.125, 0.1357], ["As", 0.875, 0.375, 0.1357], ["As", 0.625, 0.625, 0.1357], ["As", 0.875, 0.875, 0.1357], ["In", 0.9963, 0.0041, 0.0923], ["In", 0.2517, 0.2522, 0.0879], ["In", 0.9974, 0.5028, 0.0915], ["In", 0.2403, 0.7621, 0.0937], ["In", 0.5017, 0.0016, 0.0869], ["In", 0.7395, 0.2588, 0.0903], ["In", 0.4944, 0.505, 0.0901], ["In", 0.7428, 0.7578, 0.0891], ["As", 0.1202, 0.3843, 0.0428], ["As", 0.3754, 0.1274, 0.0388], ["As", 0.1373, 0.8985, 0.0485], ["As", 0.3611, 0.6382, 0.0502], ["As", 0.6148, 0.382, 0.0429], ["As", 0.8544, 0.1144, 0.0498], ["As", 0.621, 0.8745, 0.0374], ["As", 0.8838, 0.6403, 0.0472], ["In", 0.9925, 0.2335, 0.0115], ["In", 0.2684, 0.9882, 0.9892], ["In", 0.002, 0.7847, 0.0055], ["In", 0.2053, 0.5604, 0.0042], ["In", 0.504, 0.2446, 0.9909], ["In", 0.7642, 0.9883, 0.9899], ["In", 0.4726, 0.7505, 0.9967], ["In", 0.7649, 0.5011, 0.0072], ["Ta", 0.013, 0.3976, 0.8629], ["N", 0.0365, 0.3266, 0.914], ["O", 0.3591, 0.1674, 0.8468], ["O", 0.7066, 0.9982, 0.6488], ["Nb", 0.7208, 0.1172, 0.6144], ["O", 0.3743, 0.3441, 0.4736], ["O", 0.503, 0.268, 0.5464], ["O", 0.55, 0.9699, 0.514], ["Nb", 0.8793, 0.8452, 0.5199], ["O", 0.9324, 0.394, 0.5796], ["O", 0.3747, 0.4677, 0.7427], ["O", 0.8203, 0.7447, 0.6566], ["O", 0.5883, 0.0855, 0.7256], ["O", 0.5813, 0.8726, 0.6976], ["O", 0.3032, 0.8403, 0.8918], ["Ta", 0.6098, 0.3779, 0.6564], ["Nb", 0.1162, 0.9389, 0.7848], ["Nb", 0.4029, 0.5877, 0.777], ["Nb", 0.1876, 0.7026, 0.6169], ["Nb", 0.5535, 0.9368, 0.6475], ["O", 0.3518, 0.3951, 0.5885], ["Ta", 0.8518, 0.7234, 0.7089], ["Ta", 0.3095, 0.8503, 0.7361], ["O", 0.1528, 0.4089, 0.6206], ["O", 0.3982, 0.7268, 0.7454], ["O", 0.1243, 0.1431, 0.9715], ["Nb", 0.6275, 0.8647, 0.5514], ["N", 0.0172, 0.1144, 0.7352], ["Ta", 0.6131, 0.5847, 0.5172], ["N", 0.1588, 0.0704, 0.8075], ["O", 0.6744, 0.3825, 0.8305], ["Nb", 0.8883, 0.5049, 0.5464], ["O", 0.767, 0.8089, 0.577], ["O", 0.2572, 0.2905, 0.7828], ["O", 0.3125, 0.9387, 0.4906], ["O", 0.2757, 0.369, 0.6866], ["Ta", 0.6687, 0.9494, 0.7395], ["O", 0.2793, 0.2323, 0.5353], ["O", 0.8507, 0.5667, 0.7175], ["Ta", 0.4412, 0.5002, 0.9424], ["N", 0.9117, 0.6335, 0.5774], ["O", 0.8901, 0.4744, 0.9012], ["O", 0.018, 0.5323, 0.5152], ["Nb", 0.0088, 0.0191, 0.9446], ["O", 0.244, 0.6324, 0.908], ["Nb", 0.396, 0.1004, 0.6843], ["N", 0.6923, 0.1162, 0.8525], ["O", 0.1028, 0.5226, 0.8571], ["O", 0.1449, 0.9336, 0.9488], ["N", 0.3066, 0.5665, 0.818], ["N", 0.6705, 0.3418, 0.707], ["O", 0.8804, 0.3138, 0.7336], ["O", 0.8958, 0.1639, 0.8113], ["O", 0.25, 0.835, 0.6036], ["O", 0.2789, 0.592, 0.6411], ["Nb", 0.6619, 0.9662, 0.8447], ["Ta", 0.5644, 0.1343, 0.5268], ["Ta", 0.6745, 0.1474, 0.9171], ["N", 0.7715, 0.2692, 0.898], ["N", 0.6485, 0.072, 0.5708], ["N", 0.1129, 0.9929, 0.65], ["O", 0.453, 0.2416, 0.699], ["O", 0.7286, 0.5153, 0.545], ["Nb", 0.0314, 0.3214, 0.6206], ["O", 0.5195, 0.0965, 0.6484], ["Nb", 0.1795, 0.2391, 0.9275], ["O", 0.8632, 0.4108, 0.487], ["O", 0.1553, 0.9491, 0.7255], ["O", 0.3987, 0.0125, 0.9471], ["Ta", 0.9451, 0.8507, 0.865], ["O", 0.8307, 0.7091, 0.5], ["N", 0.9258, 0.9207, 0.9753], ["O", 0.5258, 0.8033, 0.9409], ["O", 0.4747, 0.2848, 0.7711], ["N", 0.6238, 0.9379, 0.7908], ["Nb", 0.405, 0.2578, 0.8876], ["O", 0.9669, 0.077, 0.5219], ["O", 0.1311, 0.6021, 0.459], ["Ta", 0.821, 0.4182, 0.6987], ["O", 0.2657, 0.7083, 0.5039], ["Nb", 0.433, 0.8964, 0.9156], ["O", 0.5188, 0.5926, 0.9739], ["O", 0.5301, 0.9356, 0.8732], ["O", 0.0726, 0.7906, 0.8958], ["O", 0.0556, 0.2023, 0.589], ["O", 0.5067, 0.3639, 0.9433], ["N", 0.7175, 0.2235, 0.7774], ["N", 0.0047, 0.865, 0.8148], ["Ta", 0.0006, 0.0485, 0.5722], ["O", 0.1489, 0.6411, 0.5702], ["O", 0.2859, 0.1265, 0.6444], ["O", 0.87, 0.1062, 0.6011], ["O", 0.7543, 0.8025, 0.7369], ["N", 0.2693, 0.3643, 0.8836], ["O", 0.9121, 0.3817, 0.6578], ["O", 0.3186, 0.8161, 0.9684], ["O", 0.482, 0.3556, 0.8556], ["Ta", 0.3095, 0.4407, 0.64], ["Ta", 0.2586, 0.5184, 0.8689], ["O", 0.7692, 0.6058, 0.9574], ["Ta", 0.2693, 0.994, 0.6121], ["O", 0.4685, 0.4404, 0.6516], ["O", 0.0697, 0.2341, 0.6668], ["O", 0.3041, 0.4806, 0.9635], ["Nb", 0.123, 0.1166, 0.6963], ["O", 0.3828, 0.9838, 0.7245], ["O", 0.6676, 0.5678, 0.8792], ["O", 0.719, 0.005, 0.929], ["O", 0.8669, 0.3763, 0.9837], ["O", 0.364, 0.034, 0.5711], ["Ta", 0.5677, 0.4844, 0.847], ["N", 0.2446, 0.8526, 0.7857], ["O", 0.4211, 0.1186, 0.4973], ["O", 0.6659, 0.1889, 0.4928], ["N", 0.9633, 0.8877, 0.5727], ["N", 0.9157, 0.1577, 0.9554], ["Nb", 0.888, 0.2997, 0.9355], ["O", 0.4402, 0.5404, 0.8875], ["O", 0.6667, 0.2671, 0.6239], ["O", 0.4912, 0.4911, 0.5142], ["N", 0.0501, 0.7503, 0.6383], ["O", 0.1639, 0.0247, 0.5641], ["O", 0.0865, 0.2997, 0.8305], ["Nb", 0.1763, 0.5915, 0.5145], ["O", 0.3843, 0.9457, 0.6495], ["Nb", 0.8014, 0.5943, 0.9051], ["O", 0.8758, 0.7093, 0.882], ["O", 0.174, 0.115, 0.4802], ["O", 0.8009, 0.0364, 0.7394], ["O", 0.3348, 0.23, 0.9403], ["O", 0.262, 0.1673, 0.718], ["Ta", 0.8778, 0.1645, 0.7576], ["N", 0.5565, 0.8582, 0.6014], ["Nb", 0.2812, 0.0621, 0.5196], ["O", 0.1219, 0.6882, 0.9734], ["Nb", 0.0963, 0.86, 0.6789], ["Nb", 0.1977, 0.7727, 0.9272], ["O", 0.6516, 0.1777, 0.972], ["O", 0.5266, 0.1671, 0.9045], ["O", 0.2593, 0.471, 0.5215], ["Nb", 0.3409, 0.3149, 0.7396], ["N", 0.5391, 0.5624, 0.8006], ["N", 0.1658, 0.1452, 0.8877], ["O", 0.9799, 0.8821, 0.4819], ["O", 0.7583, 0.9262, 0.5124], ["Nb", 0.3698, 0.348, 0.534], ["O", 0.2315, 0.7872, 0.6876], ["O", 0.7919, 0.8886, 0.8534], ["Nb", 0.2047, 0.1946, 0.8323], ["N", 0.5823, 0.732, 0.5296], ["O", 0.9675, 0.9872, 0.8922], ["O", 0.6421, 0.5889, 0.4635], ["O", 0.8849, 0.3688, 0.8343], ["Ta", 0.8979, 0.7638, 0.6043], ["Nb", 0.5983, 0.2325, 0.7446], ["O", 0.9783, 0.8065, 0.7151], ["O", 0.7154, 0.4829, 0.6538], ["Nb", 0.768, 0.2559, 0.8355]]}, "structure_after_r2scan": {"lattice_angstrom": [[12.219, 0.0, 0.0], [0.0, 12.219, 0.0], [0.0, 0.0, 33.766]], "sites_fractional": [["In", 0.019, 0.0256, 0.4618], ["In", 0.2589, 0.2341, 0.4449], ["In", 0.9877, 0.4917, 0.4531], ["In", 0.2271, 0.7448, 0.4482], ["In", 0.4628, 0.9603, 0.459], ["In", 0.7691, 0.2809, 0.4589], ["In", 0.4707, 0.4679, 0.4488], ["In", 0.7414, 0.7144, 0.4447], ["As", 0.1207, 0.3662, 0.4096], ["As", 0.385, 0.1055, 0.404], ["As", 0.1201, 0.889, 0.4076], ["As", 0.3713, 0.6234, 0.4085], ["As", 0.6242, 0.3668, 0.4083], ["As", 0.8778, 0.132, 0.4151], ["As", 0.618, 0.8674, 0.4127], ["As", 0.8819, 0.6137, 0.4016], ["In", 0.9969, 0.2455, 0.3627], ["In", 0.2486, 0.9969, 0.36], ["In", 0.0044, 0.7549, 0.3619], ["In", 0.245, 0.497, 0.3632], ["In", 0.5005, 0.2452, 0.3615], ["In", 0.7496, 0.0014, 0.3662], ["In", 0.4992, 0.747, 0.3624], ["In", 0.7433, 0.4939, 0.3611], ["As", 0.125, 0.125, 0.3166], ["As", 0.375, 0.375, 0.3166], ["As", 0.125, 0.625, 0.3166], ["As", 0.375, 0.875, 0.3166], ["As", 0.625, 0.125, 0.3166], ["As", 0.875, 0.375, 0.3166], ["As", 0.625, 0.625, 0.3166], ["As", 0.875, 0.875, 0.3166], ["In", 0.0, 0.0, 0.2714], ["In", 0.25, 0.25, 0.2714], ["In", 0.0, 0.5, 0.2714], ["In", 0.25, 0.75, 0.2714], ["In", 0.5, 0.0, 0.2714], ["In", 0.75, 0.25, 0.2714], ["In", 0.5, 0.5, 0.2714], ["In", 0.75, 0.75, 0.2714], ["As", 0.125, 0.375, 0.2262], ["As", 0.375, 0.125, 0.2262], ["As", 0.125, 0.875, 0.2262], ["As", 0.375, 0.625, 0.2262], ["As", 0.625, 0.375, 0.2262], ["As", 0.875, 0.125, 0.2262], ["As", 0.625, 0.875, 0.2262], ["As", 0.875, 0.625, 0.2262], ["In", 0.0, 0.25, 0.1809], ["In", 0.25, 0.0, 0.1809], ["In", 0.0, 0.75, 0.1809], ["In", 0.25, 0.5, 0.1809], ["In", 0.5, 0.25, 0.1809], ["In", 0.75, 0.0, 0.1809], ["In", 0.5, 0.75, 0.1809], ["In", 0.75, 0.5, 0.1809], ["As", 0.125, 0.125, 0.1357], ["As", 0.375, 0.375, 0.1357], ["As", 0.125, 0.625, 0.1357], ["As", 0.375, 0.875, 0.1357], ["As", 0.625, 0.125, 0.1357], ["As", 0.875, 0.375, 0.1357], ["As", 0.625, 0.625, 0.1357], ["As", 0.875, 0.875, 0.1357], ["In", 0.9965, 0.0029, 0.0918], ["In", 0.2516, 0.2533, 0.0877], ["In", 0.9974, 0.5027, 0.0906], ["In", 0.2415, 0.7606, 0.0932], ["In", 0.5027, 0.0019, 0.0869], ["In", 0.7377, 0.2604, 0.0888], ["In", 0.4994, 0.4996, 0.0888], ["In", 0.7443, 0.7565, 0.0888], ["As", 0.1232, 0.3865, 0.0417], ["As", 0.3762, 0.1277, 0.04], ["As", 0.1392, 0.8982, 0.0483], ["As", 0.3652, 0.6365, 0.0506], ["As", 0.6108, 0.3754, 0.0391], ["As", 0.8559, 0.115, 0.0492], ["As", 0.6243, 0.8759, 0.0377], ["As", 0.8832, 0.6393, 0.0454], ["In", 0.003, 0.2269, 0.0117], ["In", 0.2715, 0.9903, 0.9901], ["In", 0.006, 0.7837, 0.005], ["In", 0.2112, 0.5633, 0.0034], ["In", 0.4892, 0.2313, 0.9832], ["In", 0.7694, 0.9875, 0.9899], ["In", 0.4771, 0.7488, 0.9977], ["In", 0.7604, 0.5009, 0.0053], ["Ta", 0.0191, 0.3947, 0.8622], ["N", 0.0449, 0.3278, 0.9138], ["O", 0.3625, 0.1661, 0.8461], ["O", 0.699, 0.9903, 0.6508], ["Nb", 0.7204, 0.1046, 0.6149], ["O", 0.3765, 0.3359, 0.4729], ["O", 0.502, 0.2561, 0.5455], ["O", 0.5457, 0.9565, 0.515], ["Nb", 0.8734, 0.8329, 0.5198], ["O", 0.9293, 0.3723, 0.5786], ["O", 0.3709, 0.4589, 0.7426], ["O", 0.8175, 0.7333, 0.6566], ["O", 0.5914, 0.0757, 0.727], ["O", 0.5755, 0.8626, 0.6989], ["O", 0.3131, 0.8444, 0.8927], ["Ta", 0.6109, 0.3658, 0.6554], ["Nb", 0.1033, 0.9455, 0.7788], ["Nb", 0.4042, 0.5818, 0.775], ["Nb", 0.1888, 0.6897, 0.6197], ["Nb", 0.5466, 0.9258, 0.6488], ["O", 0.3514, 0.3856, 0.5872], ["Ta", 0.8502, 0.7121, 0.7088], ["Ta", 0.3013, 0.8394, 0.731], ["O", 0.1531, 0.3882, 0.6207], ["O", 0.3905, 0.7173, 0.7436], ["O", 0.1357, 0.1417, 0.9734], ["Nb", 0.6227, 0.851, 0.5519], ["N", 0.0189, 0.0893, 0.7375], ["Ta", 0.6138, 0.5749, 0.5172], ["N", 0.1647, 0.0575, 0.8083], ["O", 0.6775, 0.3796, 0.8316], ["Nb", 0.886, 0.4855, 0.5458], ["O", 0.7631, 0.7903, 0.5767], ["O", 0.2573, 0.2798, 0.783], ["O", 0.3076, 0.9286, 0.4893], ["O", 0.2755, 0.3539, 0.6861], ["Ta", 0.6676, 0.9377, 0.7399], ["O", 0.2788, 0.2221, 0.5337], ["O", 0.8525, 0.5546, 0.7174], ["Ta", 0.4486, 0.5034, 0.9414], ["N", 0.9079, 0.6122, 0.5782], ["O", 0.8954, 0.4695, 0.8991], ["O", 0.018, 0.5204, 0.5164], ["Nb", 0.0141, 0.0186, 0.9439], ["O", 0.2507, 0.6354, 0.9068], ["Nb", 0.3859, 0.0872, 0.6851], ["N", 0.6948, 0.1128, 0.8523], ["O", 0.1095, 0.5185, 0.8558], ["O", 0.1507, 0.935, 0.9487], ["N", 0.3118, 0.5637, 0.8174], ["N", 0.6713, 0.3265, 0.7058], ["O", 0.8812, 0.2978, 0.7313], ["O", 0.899, 0.1585, 0.8105], ["O", 0.2502, 0.8201, 0.6021], ["O", 0.277, 0.5754, 0.6444], ["Nb", 0.6649, 0.9627, 0.8451], ["Ta", 0.5634, 0.1223, 0.5263], ["Ta", 0.6783, 0.1463, 0.9163], ["N", 0.7784, 0.2643, 0.898], ["N", 0.644, 0.064, 0.5716], ["N", 0.0939, 0.9786, 0.6436], ["O", 0.4472, 0.2254, 0.7012], ["O", 0.7266, 0.5006, 0.5447], ["Nb", 0.0292, 0.305, 0.6192], ["O", 0.5086, 0.0855, 0.6497], ["Nb", 0.1854, 0.2399, 0.9288], ["O", 0.8624, 0.4032, 0.4874], ["O", 0.1604, 0.9455, 0.7169], ["O", 0.4113, 0.0153, 0.9508], ["Ta", 0.9498, 0.8528, 0.8635], ["O", 0.8184, 0.6974, 0.5007], ["N", 0.9313, 0.9213, 0.9748], ["O", 0.5345, 0.8042, 0.9427], ["O", 0.4761, 0.2792, 0.7709], ["N", 0.625, 0.9288, 0.7915], ["Nb", 0.4093, 0.2614, 0.8857], ["O", 0.967, 0.0564, 0.5237], ["O", 0.1254, 0.6041, 0.4616], ["Ta", 0.823, 0.4082, 0.6975], ["O", 0.2617, 0.7011, 0.5072], ["Nb", 0.4411, 0.8985, 0.9185], ["O", 0.5276, 0.5919, 0.9741], ["O", 0.5372, 0.9374, 0.8756], ["O", 0.0817, 0.7967, 0.8936], ["O", 0.0561, 0.1833, 0.5896], ["O", 0.5121, 0.3671, 0.9412], ["N", 0.7192, 0.2176, 0.7777], ["N", 0.0004, 0.8717, 0.8117], ["Ta", 0.0001, 0.0272, 0.5744], ["O", 0.1542, 0.6203, 0.5737], ["O", 0.2694, 0.1063, 0.646], ["O", 0.8698, 0.0853, 0.6025], ["O", 0.7505, 0.7887, 0.7365], ["N", 0.2768, 0.3676, 0.8859], ["O", 0.9156, 0.3761, 0.6571], ["O", 0.3258, 0.8193, 0.9681], ["O", 0.4831, 0.3578, 0.8532], ["Ta", 0.3087, 0.4264, 0.6397], ["Ta", 0.2639, 0.5203, 0.8687], ["O", 0.7761, 0.6031, 0.9543], ["Ta", 0.2648, 0.9782, 0.6105], ["O", 0.4673, 0.4238, 0.6515], ["O", 0.0527, 0.2161, 0.6669], ["O", 0.3125, 0.4844, 0.9635], ["Nb", 0.1186, 0.1035, 0.695], ["O", 0.3812, 0.9764, 0.7254], ["O", 0.6753, 0.5711, 0.8758], ["O", 0.7272, 0.0061, 0.9294], ["O", 0.8655, 0.3769, 0.9819], ["O", 0.3606, 0.0258, 0.5718], ["Ta", 0.5708, 0.4868, 0.8454], ["N", 0.2241, 0.8432, 0.7775], ["O", 0.4192, 0.1057, 0.4973], ["O", 0.6644, 0.1756, 0.4919], ["N", 0.9609, 0.8673, 0.5721], ["N", 0.9296, 0.1599, 0.9555], ["Nb", 0.8948, 0.3007, 0.9351], ["O", 0.4493, 0.5439, 0.8861], ["O", 0.6698, 0.2547, 0.6233], ["O", 0.4926, 0.4812, 0.5147], ["N", 0.0462, 0.7331, 0.6375], ["O", 0.1628, 0.0071, 0.5623], ["O", 0.0907, 0.2892, 0.8321], ["Nb", 0.1748, 0.5821, 0.5168], ["O", 0.3768, 0.9318, 0.6503], ["Nb", 0.8091, 0.5931, 0.9023], ["O", 0.8883, 0.7073, 0.8806], ["O", 0.1707, 0.1071, 0.4806], ["O", 0.801, 0.0231, 0.7407], ["O", 0.3438, 0.2307, 0.9411], ["O", 0.2532, 0.158, 0.7178], ["Ta", 0.8772, 0.1526, 0.7575], ["N", 0.555, 0.8471, 0.6029], ["Nb", 0.2769, 0.0523, 0.5189], ["O", 0.129, 0.6925, 0.9723], ["Nb", 0.0837, 0.8505, 0.6759], ["Nb", 0.2038, 0.7773, 0.9261], ["O", 0.6473, 0.176, 0.9705], ["O", 0.5294, 0.172, 0.9039], ["O", 0.2596, 0.4611, 0.52], ["Nb", 0.3411, 0.3059, 0.7398], ["N", 0.5434, 0.5578, 0.7974], ["N", 0.1728, 0.1461, 0.8892], ["O", 0.9671, 0.8679, 0.4793], ["O", 0.753, 0.9168, 0.515], ["Nb", 0.3704, 0.3386, 0.5331], ["O", 0.2204, 0.7723, 0.6835], ["O", 0.7952, 0.8859, 0.8549], ["Nb", 0.2087, 0.184, 0.832], ["N", 0.5747, 0.72, 0.5309], ["O", 0.9714, 0.9874, 0.8914], ["O", 0.6373, 0.5832, 0.4631], ["O", 0.8906, 0.364, 0.8329], ["Ta", 0.8924, 0.7444, 0.6038], ["Nb", 0.5989, 0.2225, 0.7446], ["O", 0.9735, 0.8018, 0.7152], ["O", 0.7172, 0.4706, 0.6539], ["Nb", 0.7722, 0.2551, 0.835]]}, "definitions": "The barrier for holes is the channel's valence edge less the insulator's, and that for electrons is the insulator's conduction edge less the channel's. By our own rule, the glass's valence edge passes over one filled level for every 20 anions, which in oxides usually puts it 0.2 to 0.7 eV under the highest, and with nitrogen can put it further. Its conduction edge passes over up to as many empty levels that are spread over fewer than ten atoms.", "run_times": ["r²SCAN and HSE06 on the channel's crystal in our DFT code (8 atoms): 52 s on 16 vCPUs (AMD EPYC).", "melt, quench and vibrations of the glass with PET-MAD, 6 runs (98 atoms): 921 to 2,043 s each on 4 vCPUs (AMD EPYC, Intel Xeon).", "r²SCAN relaxation of the glass in our DFT code, 6 runs (98 atoms): 343 to 698 s each on 16 vCPUs (AMD EPYC, Intel Xeon).", "levels of the glass in our DFT code, once with HSE06 and twice with dielectric-dependent PBE0, 6 runs (98 atoms): 243 to 594 s each on 16 vCPUs (AMD EPYC, Intel Xeon).", "melt and quench of the insulator on the channel with PET-MAD, 10 runs (246 atoms): 672 to 1,440 s each on 16 vCPUs (AMD EPYC, Intel Xeon).", "r²SCAN relaxation of the stack in our DFT code, 10 runs (246 atoms): 361 to 1,304 s each on 16 vCPUs (AMD EPYC, Intel Xeon)."]}